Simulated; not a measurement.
{"formula": "RbNa2InBr4", "space_group": "P2/m", "property": "relaxed structure and formation energy", "method": {"name": "r²SCAN+rVV10", "program": "dft"}, "notes": ["A learned potential took the relaxation's first steps, and DFT finished it. No distortion of lower symmetry was looked for, except any that an order of spins or orbitals brings, so the crystal may be unstable against one.", "The hull is built from a list of measured and predicted phases of these elements, in the same method. Most of those were relaxed by a learned potential and then loosely by DFT, which in a few left the potential's cell as it was.", "A label such as Na1 counts that element's sites, in the structure's order.", "The formation energy is relative to bcc Rb, bcc Na, fcc In and solid Br₂.", "Our list of phases has no other structure of this formula, so none was compared.", "The gap of a halide in r²SCAN+rVV10 is typically 25 to 35% too narrow, by our tests."], "structure": {"cell": {"a": 7.548, "b": 4.371, "c": 7.968, "beta": 108.44}, "sites": [["Rb", "1a", 0, 0, 0], ["Na", "1f", 0, 0.5, 0.5], ["Na", "1g", 0.5, 0, 0.5], ["In", "1e", 0.5, 0.5, 0], ["Br", "2m", 0.2428, 0, 0.7151], ["Br", "2n", 0.2669, 0.5, 0.2872]], "relaxed_in": "r²SCAN+rVV10", "before_relaxation": {"source": "a calculated one from the Alexandria database", "space_group": "P2/m", "cell": {"a": 7.799, "b": 4.509, "c": 8.036, "beta": 108.88}, "sites": [["Rb", "1a", 0, 0, 0], ["Na", "1f", 0, 0.5, 0.5], ["Na", "1g", 0.5, 0, 0.5], ["In", "1e", 0.5, 0.5, 0], ["Br", "2m", 0.2438, 0, 0.7175], ["Br", "2n", 0.2668, 0.5, 0.2846]]}}, "values": {"formation_energy_eV_per_atom": -1.543, "energy_above_hull_meV_per_atom": 44, "cohesive_energy_eV_per_atom": 3.0, "band_gap_eV": 2.99, "gap_is_direct": false, "least_direct_gap_eV": 3.25, "density_g_per_cm3": 3.77, "volume_Å3_per_atom": 31.18, "magnetic_order": "none", "dimensions_of_bonding": 3, "is_polar": false, "nearest_neighbours_Å": {"Na–Br": 2.97, "In–Br": 3.3, "Rb–Br": 3.34}, "neighbours": {"Rb": "6 Br at 3.34 Å [RbBr₆ octahedron, angles 82 to 98°]", "Na1": "6 Br (4 at 3.01 and 2 at 3.02 Å) [NaBr₆ octahedron, angles 86 to 94°]", "Na2": "6 Br (2 at 2.97 and 4 at 2.98 Å) [NaBr₆ octahedron, angles 86 to 94°]", "In": "6 Br at 3.30 Å [InBr₆ octahedron, angles 81 to 99°]", "Br1": "3 Na (1 at 2.97 and 2 at 3.01 Å), 2 In at 3.30 Å and 1 Rb at 3.34 Å", "Br2": "3 Na (2 at 2.98 and 1 at 3.02 Å), 1 In at 3.30 Å and 2 Rb at 3.34 Å"}, "lowest_mixture_of_other_formulas": [{"formula": "NaBr", "space_group": "Fm-3m", "share_of_atoms": 0.5, "formation_energy_eV_per_atom": -1.8, "structure_is_from": "the Materials Project"}, {"formula": "Rb3InBr6", "space_group": "Pnma", "share_of_atoms": 0.417, "formation_energy_eV_per_atom": -1.648, "structure_is_by_analogy": true}, {"formula": "In", "share_of_atoms": 0.083}], "energy_above_that_mixture_meV_per_atom": 44}, "notes_on_the_results": {"notes": ["Through its 6 Br, Na1 shares edges with 6 Na and 2 In, and corners with 6 In. Through its 6 Br, Na2 shares edges with 6 Na and 4 In. Through its 6 Br, In shares edges with 6 Na and 2 In, and corners with 6 Na. That count leaves out Rb.", "No moments survive from a start with parallel spins.", "The band gap is indirect, from the zone-boundary point k = (0, 0, 0.5) to the zone-boundary point k = (0.5, 0.5, −0.5). The least direct gap lies at the zone-boundary point k = (0.5, 0, 0). Here k is in the reciprocal axes of the conventional cell."], "on_the_method": {"known_error": "On compounds with a large volume per atom in our tests, it missed measured formation enthalpies by 0.06 eV per atom and volumes by 1.7% on average. Its competing phases and elements may have used any of our builds. Put on one zero, their energies agreed within 0.13 meV per atom in nine of ten, but about one magnetic run in fifty ended in another state."}}, "run_times": {"relaxation_and_ground_state": ["The learned potential PET-MAD, first guess at the structure, which DFT may not use (8 atoms): 10 s on 4 vCPUs (AMD EPYC).", "r²SCAN+rVV10 single point (8 atoms, 36 k-points, spin-polarised): 10 s on 4 vCPUs (Intel Xeon).", "r²SCAN+rVV10 relaxation (8 atoms, 36 k-points, 6 steps): 8 s on 4 vCPUs (AMD EPYC).", "r²SCAN+rVV10 relaxation (8 atoms, 144 k-points, 2 steps): 6 s on 16 vCPUs (Intel Xeon).", "r²SCAN+rVV10 single point with band energies (8 atoms, 36 k-points, bands at 109 k-points): 9 s on 16 vCPUs (Intel Xeon).", "r²SCAN+rVV10 single point with band energies, 2 runs (8 atoms, 36 k-points): 4 s (bands at 17 k-points) and 8 s (bands at 60 k-points) on 4 vCPUs (AMD EPYC).", "Together these used 6.7 vCPU-minutes."]}}